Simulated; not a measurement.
{"material": "amorphous Ge₂Sc₂O₇ on Si", "family": "amorphous insulators on silicon, germanium and other cubic channels", "design": {"channel": "Si", "host": "Sc", "guest": "Ge", "share": 0.5, "nitrogen": 0}, "what": "one periodic stack of amorphous Ge₂Sc₂O₇ and Si(001), with two interfaces", "formula": "Sc22Ge22O93Si88", "method": "A stack is periodic, with two abrupt interfaces on Si(001), and has no native oxide, interlayer, hydrogen or fixed charge. The insulator has just enough extra anions to take the electrons of the faces' cut bonds. The insulator was melted and quenched between the faces by the learned potential PET-MAD, with every mass set to 25 u, under restraints that keep the channel whole, its back bonds free of anions, the anions apart and the film unpolarised. Then r²SCAN relaxed it for up to about eight steps at one k-point, with the channel's inner planes held, and lined up the two sides by the potentials at their atoms. The insulator's edges are medians over 6 cells of the glass alone, which PET-MAD quenched and r²SCAN relaxed. They are from PBE0 with 1/ε∞ of exact exchange, in one snapshot of PET-MAD's zero-point and 300 K vibrations. The channel's edges are HSE06's at r²SCAN's lattice, with the valence edge raised as spin–orbit coupling raises r²SCAN's. The code is our DFT code, but for the channel's lattice and spin–orbit shift and the glass's ε∞, which are VASP's.", "check_against_measurements": {"summary": "This method failed its check, against internal photoemission from one group on 12 channels and photoemission from seven groups on silicon. Between channels, a change in the insulator's conduction edge over the channel's valence edge was 0.68 eV off (root mean square), where 0.5 was allowed and predicting no change gives 0.70. A change of insulator was 0.69 eV off for electrons, against 0.64, and 0.87 for holes, against 0.92. Without silica, both were about twice as far off as predicting no change. Against internal photoemission, the conduction edges of insulators other than silica lay 0.5 eV too low on silicon, on average, and 0.5 eV too high on germanium. Barriers for holes were 0.7 eV too high on average, and Al₂O₃'s and HfO₂'s on silicon 0.9 to 2.3 eV too high. Nine of the alloy channels weren't compared, SiGe among them. The channel's gap, which the barrier for electrons subtracts, is unchecked, as are the density, the permittivity and the bonds.", "properties": {}}, "caveats": ["The potential feels no long-range field, and it sets where the ions near the interface end up, and so the interface's dipole. Melting eight pairs again in r²SCAN moved their mean barriers by up to 0.7 eV, and the standard errors leave that out.", "A stack has a gap if r²SCAN gives it over 0.3 eV at its one k-point. The others are averaged in, and the mean is unsound if they are the majority.", "By our own rule, a cell is partly crystallised if its cations' strongest Bragg peak is over half a perfect crystal's. Glassy ones have 0.15 to 0.4 of it, and some lie between.", "The hybrid's gaps of these glasses can miss those of real films by about 2 eV either way. Silica's is 9.9 eV against a measured 8.9 (Afanas'ev and Stesmans, 2000)."], "against_photoemission": "This very pair wasn't compared. In the check's LaScO₃ on Si, the insulator's conduction edge over the channel's valence edge is 0.18 eV below one group's measured value, and the barrier for holes is within 0.1 eV of what follows from that group's gap of the insulator. In the check's Sc₂O₃ on Si, the insulator's conduction edge over the channel's valence edge is 0.33 eV below one group's measured value, and the barrier for holes is 0.51 eV above what follows from that group's gap of the insulator. This design may miss by another amount.", "this_stack": {"electron_barrier_ev": 1.782, "hole_barrier_ev": 3.09, "r2scan_gap_at_one_k_point_ev": 0.113}, "mean_of_all_stacks": {"electron_barrier_ev": 1.202, "hole_barrier_ev": 3.672, "percent_with_a_gap": 60.0}, "partly_crystallised": false, "strongest_bragg_peak_of_the_cations": 0.308, "mean_atom_of_the_channel_faces": {"bonds_to_insulator_anions": 2.0, "bonds_to_insulator_cations": 0.0, "bonds_along_the_face": 0.0, "share_with_under_four_bonds": 0.0}, "largest_force_left_ev_angstrom": 0.09, "quench_ps": 14.4, "structure_from_learned_potential": {"lattice_angstrom": [[10.88, 0.0, 0.0], [0.0, 10.88, 0.0], [0.0, 0.0, 31.437]], "sites_fractional": [["Si", 0.9756, 0.9896, 0.4368], ["Si", 0.2607, 0.2666, 0.4351], ["Si", 0.9785, 0.4824, 0.4323], ["Si", 0.2907, 0.7796, 0.434], ["Si", 0.4867, 0.9911, 0.4241], ["Si", 0.7753, 0.2621, 0.4356], ["Si", 0.4781, 0.4631, 0.434], ["Si", 0.7784, 0.7694, 0.434], ["Si", 0.125, 0.377, 0.3904], ["Si", 0.3646, 0.1284, 0.3872], ["Si", 0.1275, 0.8784, 0.395], ["Si", 0.3821, 0.6228, 0.3918], ["Si", 0.6249, 0.3636, 0.3915], ["Si", 0.873, 0.1208, 0.3895], ["Si", 0.6282, 0.8676, 0.3889], ["Si", 0.8758, 0.6253, 0.3887], ["Si", 0.0006, 0.2492, 0.3471], ["Si", 0.2434, 0.9985, 0.3463], ["Si", 0.0049, 0.7525, 0.3479], ["Si", 0.2503, 0.503, 0.3474], ["Si", 0.4992, 0.2472, 0.3459], ["Si", 0.7481, 0.9986, 0.346], ["Si", 0.5023, 0.7447, 0.3461], ["Si", 0.7456, 0.4984, 0.3475], ["Si", 0.125, 0.125, 0.3028], ["Si", 0.375, 0.375, 0.3028], ["Si", 0.125, 0.625, 0.3028], ["Si", 0.375, 0.875, 0.3028], ["Si", 0.625, 0.125, 0.3028], ["Si", 0.875, 0.375, 0.3028], ["Si", 0.625, 0.625, 0.3028], ["Si", 0.875, 0.875, 0.3028], ["Si", 0.0, 0.0, 0.2596], ["Si", 0.25, 0.25, 0.2596], ["Si", 0.0, 0.5, 0.2596], ["Si", 0.25, 0.75, 0.2596], ["Si", 0.5, 0.0, 0.2596], ["Si", 0.75, 0.25, 0.2596], ["Si", 0.5, 0.5, 0.2596], ["Si", 0.75, 0.75, 0.2596], ["Si", 0.125, 0.375, 0.2163], ["Si", 0.375, 0.125, 0.2163], ["Si", 0.125, 0.875, 0.2163], ["Si", 0.375, 0.625, 0.2163], ["Si", 0.625, 0.375, 0.2163], ["Si", 0.875, 0.125, 0.2163], ["Si", 0.625, 0.875, 0.2163], ["Si", 0.875, 0.625, 0.2163], ["Si", 0.0, 0.25, 0.173], ["Si", 0.25, 0.0, 0.173], ["Si", 0.0, 0.75, 0.173], ["Si", 0.25, 0.5, 0.173], ["Si", 0.5, 0.25, 0.173], ["Si", 0.75, 0.0, 0.173], ["Si", 0.5, 0.75, 0.173], ["Si", 0.75, 0.5, 0.173], ["Si", 0.125, 0.125, 0.1298], ["Si", 0.375, 0.375, 0.1298], ["Si", 0.125, 0.625, 0.1298], ["Si", 0.375, 0.875, 0.1298], ["Si", 0.625, 0.125, 0.1298], ["Si", 0.875, 0.375, 0.1298], ["Si", 0.625, 0.625, 0.1298], ["Si", 0.875, 0.875, 0.1298], ["Si", 0.9993, 0.9977, 0.0834], ["Si", 0.2509, 0.2504, 0.0856], ["Si", 0.9983, 0.4989, 0.0879], ["Si", 0.2515, 0.7504, 0.0839], ["Si", 0.4927, 0.0043, 0.0862], ["Si", 0.754, 0.2489, 0.0851], ["Si", 0.499, 0.4966, 0.0861], ["Si", 0.7485, 0.7552, 0.0875], ["Si", 0.1209, 0.3752, 0.0442], ["Si", 0.3746, 0.1299, 0.0397], ["Si", 0.1292, 0.8775, 0.0381], ["Si", 0.3692, 0.6116, 0.041], ["Si", 0.631, 0.3783, 0.043], ["Si", 0.8697, 0.1198, 0.0381], ["Si", 0.6168, 0.8761, 0.0452], ["Si", 0.874, 0.6266, 0.0471], ["Si", 0.0159, 0.2379, 0.9992], ["Si", 0.2303, 0.0301, 0.9923], ["Si", 0.019, 0.7187, 0.0025], ["Si", 0.2211, 0.5061, 0.9949], ["Si", 0.5222, 0.2434, 0.9984], ["Si", 0.7089, 0.0171, 0.9978], ["Si", 0.5162, 0.7254, 0.004], ["Si", 0.7333, 0.5302, 0.0009], ["O", 0.8123, 0.2558, 0.5783], ["Sc", 0.0988, 0.4334, 0.5612], ["O", 0.0073, 0.8437, 0.8826], ["O", 0.2534, 0.5036, 0.8473], ["O", 0.3102, 0.1235, 0.7279], ["O", 0.1315, 0.2151, 0.7869], ["O", 0.3185, 0.8788, 0.7703], ["Ge", 0.8328, 0.2015, 0.6923], ["O", 0.2298, 0.2512, 0.6543], ["Ge", 0.2834, 0.1974, 0.6022], ["O", 0.6971, 0.3083, 0.6588], ["O", 0.0512, 0.8329, 0.7419], ["O", 0.5719, 0.0762, 0.4533], ["O", 0.9717, 0.5717, 0.5724], ["O", 0.1184, 0.615, 0.9869], ["Sc", 0.0663, 0.5465, 0.8328], ["O", 0.6864, 0.2763, 0.7958], ["O", 0.7867, 0.7214, 0.7302], ["O", 0.8523, 0.9172, 0.7927], ["O", 0.6258, 0.7509, 0.8062], ["Sc", 0.9312, 0.7041, 0.6155], ["O", 0.7715, 0.0022, 0.8677], ["O", 0.9403, 0.6484, 0.7875], ["Ge", 0.0094, 0.2798, 0.8155], ["O", 0.8075, 0.746, 0.56], ["O", 0.0011, 0.3033, 0.5202], ["Sc", 0.7269, 0.1015, 0.797], ["O", 0.4502, 0.7909, 0.964], ["O", 0.3856, 0.2509, 0.8019], ["O", 0.877, 0.3726, 0.4405], ["O", 0.537, 0.9302, 0.7439], ["O", 0.2656, 0.032, 0.6005], ["O", 0.1213, 0.9315, 0.8214], ["O", 0.9347, 0.8927, 0.609], ["O", 0.7762, 0.0905, 0.652], ["Ge", 0.7012, 0.9026, 0.9018], ["O", 0.7387, 0.1111, 0.7325], ["Sc", 0.8469, 0.0558, 0.5947], ["Ge", 0.6546, 0.3539, 0.8412], ["O", 0.5024, 0.4241, 0.6873], ["Ge", 0.9285, 0.7294, 0.9069], ["O", 0.2574, 0.7083, 0.4772], ["O", 0.2037, 0.255, 0.5587], ["O", 0.4341, 0.2381, 0.6164], ["Sc", 0.6054, 0.0519, 0.5149], ["Ge", 0.3258, 0.9789, 0.548], ["O", 0.2525, 0.4411, 0.95], ["O", 0.4784, 0.5932, 0.9052], ["Sc", 0.6283, 0.2337, 0.5999], ["O", 0.2807, 0.7289, 0.6986], ["Sc", 0.9004, 0.4147, 0.9128], ["O", 0.476, 0.3205, 0.9587], ["Ge", 0.6812, 0.7117, 0.685], ["O", 0.3153, 0.8191, 0.5574], ["Sc", 0.9264, 0.6501, 0.5194], ["O", 0.3681, 0.3677, 0.4468], ["Ge", 0.2727, 0.2436, 0.7636], ["O", 0.4381, 0.0795, 0.5359], ["O", 0.6275, 0.6329, 0.9892], ["O", 0.4211, 0.571, 0.7739], ["Sc", 0.3766, 0.5491, 0.7114], ["O", 0.9988, 0.6385, 0.6806], ["O", 0.4864, 0.0719, 0.6766], ["O", 0.7405, 0.4761, 0.7312], ["O", 0.2288, 0.5594, 0.5496], ["O", 0.7739, 0.3587, 0.8772], ["O", 0.5505, 0.5011, 0.4767], ["Ge", 0.1679, 0.8363, 0.7813], ["O", 0.6163, 0.1299, 0.9854], ["Sc", 0.0923, 0.9152, 0.5798], ["Ge", 0.4236, 0.1631, 0.8475], ["O", 0.4182, 0.7292, 0.8418], ["O", 0.9893, 0.2941, 0.952], ["O", 0.1961, 0.2125, 0.4763], ["Sc", 0.6209, 0.6058, 0.7699], ["O", 0.3123, 0.2399, 0.8874], ["O", 0.7519, 0.698, 0.4798], ["Ge", 0.2191, 0.7066, 0.5312], ["O", 0.5234, 0.2957, 0.8684], ["O", 0.6284, 0.5118, 0.8276], ["Sc", 0.9292, 0.5185, 0.7348], ["O", 0.1293, 0.1445, 0.9845], ["Ge", 0.6188, 0.4769, 0.5265], ["O", 0.7366, 0.9421, 0.9541], ["Ge", 0.6629, 0.4485, 0.6823], ["O", 0.3543, 0.0126, 0.852], ["Sc", 0.3808, 0.9546, 0.7151], ["O", 0.7548, 0.2224, 0.4872], ["O", 0.7838, 0.463, 0.5201], ["O", 0.6768, 0.8459, 0.6585], ["Sc", 0.3958, 0.3994, 0.9099], ["O", 0.5953, 0.8722, 0.5158], ["O", 0.1876, 0.0021, 0.5211], ["Ge", 0.133, 0.3863, 0.6654], ["O", 0.2309, 0.5224, 0.6651], ["Ge", 0.0966, 0.1493, 0.5179], ["O", 0.0555, 0.3867, 0.6185], ["O", 0.9689, 0.5829, 0.8878], ["O", 0.9384, 0.7565, 0.9612], ["Ge", 0.1559, 0.6755, 0.6686], ["O", 0.7238, 0.5817, 0.6533], ["O", 0.5557, 0.0697, 0.8233], ["O", 0.0107, 0.0818, 0.5634], ["Ge", 0.8401, 0.3088, 0.5276], ["O", 0.9961, 0.0734, 0.4781], ["O", 0.3037, 0.3642, 0.7273], ["Sc", 0.4834, 0.8996, 0.8085], ["O", 0.8784, 0.8761, 0.4484], ["O", 0.1854, 0.6781, 0.7988], ["O", 0.048, 0.345, 0.8667], ["Ge", 0.9028, 0.7924, 0.7645], ["Ge", 0.6736, 0.745, 0.53], ["O", 0.9059, 0.1595, 0.8168], ["O", 0.8031, 0.4879, 0.959], ["O", 0.5512, 0.8458, 0.8889], ["Ge", 0.3298, 0.6143, 0.8177], ["Sc", 0.409, 0.2422, 0.6831], ["O", 0.0763, 0.0842, 0.8855], ["O", 0.98, 0.4252, 0.7928], ["O", 0.2614, 0.7738, 0.9036], ["O", 0.7665, 0.7471, 0.8954], ["O", 0.0155, 0.5483, 0.4762], ["Sc", 0.1415, 0.2263, 0.9111], ["O", 0.0694, 0.7744, 0.534], ["O", 0.5778, 0.3484, 0.5539], ["O", 0.265, 0.001, 0.9445], ["O", 0.6758, 0.071, 0.5724], ["Sc", 0.2074, 0.9431, 0.8851], ["Sc", 0.6456, 0.0015, 0.6927], ["O", 0.3888, 0.8906, 0.4455], ["O", 0.0435, 0.3974, 0.7101], ["O", 0.1232, 0.7517, 0.621], ["Sc", 0.9545, 0.9922, 0.8456], ["Ge", 0.4133, 0.7439, 0.9112], ["O", 0.5875, 0.6206, 0.5492], ["Sc", 0.6113, 0.6664, 0.862], ["O", 0.5495, 0.6546, 0.7108]]}, "structure_after_r2scan": {"lattice_angstrom": [[10.88, 0.0, 0.0], [0.0, 10.88, 0.0], [0.0, 0.0, 31.437]], "sites_fractional": [["Si", 0.9756, 0.9913, 0.4376], ["Si", 0.261, 0.2664, 0.4365], ["Si", 0.9787, 0.4832, 0.4333], ["Si", 0.2904, 0.7801, 0.4355], ["Si", 0.4873, 0.9912, 0.4259], ["Si", 0.7755, 0.2635, 0.4362], ["Si", 0.4782, 0.4629, 0.4342], ["Si", 0.7789, 0.7712, 0.4349], ["Si", 0.1253, 0.3768, 0.3907], ["Si", 0.3647, 0.1285, 0.3878], ["Si", 0.1273, 0.8786, 0.3956], ["Si", 0.3811, 0.623, 0.3924], ["Si", 0.6249, 0.3642, 0.3913], ["Si", 0.8729, 0.1217, 0.3895], ["Si", 0.6287, 0.8677, 0.3892], ["Si", 0.8752, 0.6264, 0.3889], ["Si", 0.0007, 0.2495, 0.3476], ["Si", 0.2438, 0.9985, 0.3471], ["Si", 0.0049, 0.753, 0.3485], ["Si", 0.2506, 0.5027, 0.348], ["Si", 0.4987, 0.247, 0.3465], ["Si", 0.7482, 0.9986, 0.3465], ["Si", 0.5019, 0.7449, 0.3469], ["Si", 0.7462, 0.4984, 0.3479], ["Si", 0.125, 0.125, 0.3028], ["Si", 0.375, 0.375, 0.3028], ["Si", 0.125, 0.625, 0.3028], ["Si", 0.375, 0.875, 0.3028], ["Si", 0.625, 0.125, 0.3028], ["Si", 0.875, 0.375, 0.3028], ["Si", 0.625, 0.625, 0.3028], ["Si", 0.875, 0.875, 0.3028], ["Si", 0.0, 0.0, 0.2596], ["Si", 0.25, 0.25, 0.2596], ["Si", 0.0, 0.5, 0.2596], ["Si", 0.25, 0.75, 0.2596], ["Si", 0.5, 0.0, 0.2596], ["Si", 0.75, 0.25, 0.2596], ["Si", 0.5, 0.5, 0.2596], ["Si", 0.75, 0.75, 0.2596], ["Si", 0.125, 0.375, 0.2163], ["Si", 0.375, 0.125, 0.2163], ["Si", 0.125, 0.875, 0.2163], ["Si", 0.375, 0.625, 0.2163], ["Si", 0.625, 0.375, 0.2163], ["Si", 0.875, 0.125, 0.2163], ["Si", 0.625, 0.875, 0.2163], ["Si", 0.875, 0.625, 0.2163], ["Si", 0.0, 0.25, 0.173], ["Si", 0.25, 0.0, 0.173], ["Si", 0.0, 0.75, 0.173], ["Si", 0.25, 0.5, 0.173], ["Si", 0.5, 0.25, 0.173], ["Si", 0.75, 0.0, 0.173], ["Si", 0.5, 0.75, 0.173], ["Si", 0.75, 0.5, 0.173], ["Si", 0.125, 0.125, 0.1298], ["Si", 0.375, 0.375, 0.1298], ["Si", 0.125, 0.625, 0.1298], ["Si", 0.375, 0.875, 0.1298], ["Si", 0.625, 0.125, 0.1298], ["Si", 0.875, 0.375, 0.1298], ["Si", 0.625, 0.625, 0.1298], ["Si", 0.875, 0.875, 0.1298], ["Si", 0.9993, 0.9984, 0.0837], ["Si", 0.2507, 0.2507, 0.0861], ["Si", 0.9982, 0.4995, 0.0884], ["Si", 0.2513, 0.7506, 0.084], ["Si", 0.4936, 0.0041, 0.0862], ["Si", 0.7545, 0.249, 0.0857], ["Si", 0.4986, 0.4981, 0.0862], ["Si", 0.748, 0.7561, 0.0877], ["Si", 0.1212, 0.3764, 0.0449], ["Si", 0.3751, 0.1315, 0.0402], ["Si", 0.13, 0.8795, 0.0382], ["Si", 0.3692, 0.6135, 0.0405], ["Si", 0.6333, 0.38, 0.0443], ["Si", 0.8707, 0.1217, 0.0383], ["Si", 0.618, 0.8773, 0.0444], ["Si", 0.8749, 0.6278, 0.0478], ["Si", 0.0178, 0.2401, 0.0001], ["Si", 0.2318, 0.033, 0.9938], ["Si", 0.0203, 0.7197, 0.0039], ["Si", 0.2201, 0.5065, 0.9956], ["Si", 0.5241, 0.2458, 0.0009], ["Si", 0.7103, 0.0215, 0.9983], ["Si", 0.5175, 0.7265, 0.0036], ["Si", 0.7349, 0.5314, 0.0022], ["O", 0.8139, 0.2583, 0.5785], ["Sc", 0.0992, 0.4317, 0.5635], ["O", 0.0112, 0.8646, 0.888], ["O", 0.2549, 0.5145, 0.8466], ["O", 0.3182, 0.1451, 0.7308], ["O", 0.14, 0.2331, 0.7895], ["O", 0.3285, 0.89, 0.771], ["Ge", 0.8451, 0.2172, 0.6927], ["O", 0.2349, 0.258, 0.6566], ["Ge", 0.2861, 0.2006, 0.6046], ["O", 0.7086, 0.3293, 0.6579], ["O", 0.0591, 0.8466, 0.7414], ["O", 0.571, 0.0765, 0.4552], ["O", 0.9701, 0.5688, 0.5741], ["O", 0.1178, 0.6156, 0.9868], ["Sc", 0.0702, 0.5629, 0.8335], ["O", 0.6888, 0.2871, 0.7971], ["O", 0.7921, 0.747, 0.7299], ["O", 0.8623, 0.9304, 0.7936], ["O", 0.6298, 0.7613, 0.8075], ["Sc", 0.9253, 0.6995, 0.6174], ["O", 0.7792, 0.0153, 0.8675], ["O", 0.946, 0.6618, 0.787], ["Ge", 0.0163, 0.2937, 0.8184], ["O", 0.8058, 0.7406, 0.5613], ["O", 0.0019, 0.3035, 0.5209], ["Sc", 0.7334, 0.1138, 0.7996], ["O", 0.4553, 0.7923, 0.9627], ["O", 0.3951, 0.2641, 0.8051], ["O", 0.8773, 0.3736, 0.4404], ["O", 0.5527, 0.9617, 0.7509], ["O", 0.2663, 0.0352, 0.6034], ["O", 0.1265, 0.9343, 0.8226], ["O", 0.9282, 0.8907, 0.6099], ["O", 0.781, 0.1063, 0.6533], ["Ge", 0.7062, 0.9162, 0.9013], ["O", 0.7603, 0.1302, 0.7346], ["Sc", 0.8457, 0.0572, 0.5966], ["Ge", 0.6604, 0.3665, 0.8427], ["O", 0.5097, 0.4421, 0.6857], ["Ge", 0.9333, 0.7435, 0.9087], ["O", 0.257, 0.7096, 0.4787], ["O", 0.2028, 0.2542, 0.561], ["O", 0.4367, 0.2441, 0.6176], ["Sc", 0.6024, 0.0557, 0.5175], ["Ge", 0.322, 0.9799, 0.5513], ["O", 0.2517, 0.44, 0.9507], ["O", 0.4826, 0.5983, 0.9054], ["Sc", 0.6334, 0.2402, 0.6024], ["O", 0.2756, 0.7246, 0.7013], ["Sc", 0.9076, 0.4261, 0.9143], ["O", 0.4812, 0.3285, 0.9618], ["Ge", 0.6836, 0.7327, 0.6867], ["O", 0.3097, 0.8198, 0.5598], ["Sc", 0.9247, 0.6461, 0.521], ["O", 0.3689, 0.3672, 0.4472], ["Ge", 0.2818, 0.2642, 0.7671], ["O", 0.4349, 0.0777, 0.5376], ["O", 0.6281, 0.6324, 0.9898], ["O", 0.4279, 0.5842, 0.7748], ["Sc", 0.3802, 0.5627, 0.712], ["O", 0.9994, 0.6382, 0.6825], ["O", 0.5024, 0.0985, 0.6815], ["O", 0.7457, 0.4948, 0.7307], ["O", 0.2263, 0.56, 0.5511], ["O", 0.7851, 0.3722, 0.8763], ["O", 0.5521, 0.5016, 0.4765], ["Ge", 0.1765, 0.8474, 0.7807], ["O", 0.6163, 0.133, 0.9859], ["Sc", 0.0866, 0.9119, 0.5813], ["Ge", 0.4302, 0.1751, 0.8509], ["O", 0.4215, 0.7385, 0.8439], ["O", 0.9927, 0.3007, 0.9533], ["O", 0.1976, 0.213, 0.4779], ["Sc", 0.6237, 0.6179, 0.7711], ["O", 0.3218, 0.2481, 0.8903], ["O", 0.7519, 0.7002, 0.4805], ["Ge", 0.2163, 0.7071, 0.5328], ["O", 0.5314, 0.3108, 0.8712], ["O", 0.6354, 0.524, 0.8283], ["Sc", 0.9368, 0.5266, 0.7366], ["O", 0.1314, 0.1475, 0.985], ["Ge", 0.619, 0.4765, 0.5265], ["O", 0.7426, 0.9524, 0.9537], ["Ge", 0.6702, 0.468, 0.6815], ["O", 0.3588, 0.0228, 0.8534], ["Sc", 0.3988, 0.9846, 0.7209], ["O", 0.7554, 0.2243, 0.4874], ["O", 0.7841, 0.4643, 0.5199], ["O", 0.669, 0.8677, 0.661], ["Sc", 0.4055, 0.4074, 0.9131], ["O", 0.5997, 0.8758, 0.5174], ["O", 0.1859, 0.003, 0.5231], ["Ge", 0.1343, 0.39, 0.6669], ["O", 0.2332, 0.5238, 0.6634], ["Ge", 0.096, 0.1493, 0.5197], ["O", 0.0528, 0.3852, 0.6207], ["O", 0.9731, 0.5981, 0.8884], ["O", 0.9362, 0.759, 0.9635], ["Ge", 0.1554, 0.6741, 0.6691], ["O", 0.7305, 0.6053, 0.6537], ["O", 0.5634, 0.0843, 0.8295], ["O", 0.0079, 0.081, 0.5646], ["Ge", 0.8408, 0.3103, 0.528], ["O", 0.997, 0.0746, 0.4787], ["O", 0.315, 0.3824, 0.73], ["Sc", 0.4904, 0.9144, 0.8141], ["O", 0.8774, 0.8789, 0.4485], ["O", 0.1922, 0.6896, 0.7981], ["O", 0.055, 0.358, 0.8692], ["Ge", 0.9112, 0.807, 0.7644], ["Ge", 0.6732, 0.7452, 0.531], ["O", 0.9132, 0.1733, 0.8186], ["O", 0.8045, 0.4912, 0.9598], ["O", 0.5574, 0.8586, 0.8877], ["Ge", 0.3342, 0.6249, 0.818], ["Sc", 0.4156, 0.2627, 0.6849], ["O", 0.0884, 0.0992, 0.8848], ["O", 0.9844, 0.4384, 0.7952], ["O", 0.2607, 0.7781, 0.9036], ["O", 0.7729, 0.7612, 0.8952], ["O", 0.0164, 0.5478, 0.4771], ["Sc", 0.1488, 0.2405, 0.9133], ["O", 0.0659, 0.7729, 0.5348], ["O", 0.5796, 0.3475, 0.5539], ["O", 0.2704, 0.0029, 0.9462], ["O", 0.6739, 0.0759, 0.5748], ["Sc", 0.2115, 0.9522, 0.8869], ["Sc", 0.6594, 0.022, 0.6971], ["O", 0.3893, 0.8904, 0.4464], ["O", 0.0536, 0.4041, 0.7134], ["O", 0.1177, 0.751, 0.622], ["Sc", 0.9636, 0.0055, 0.8466], ["Ge", 0.4125, 0.7469, 0.9105], ["O", 0.5853, 0.6204, 0.5488], ["Sc", 0.6186, 0.6774, 0.8633], ["O", 0.5539, 0.6715, 0.7122]]}, "definitions": "The barrier for holes is the channel's valence edge less the insulator's, and that for electrons is the insulator's conduction edge less the channel's. By our own rule, the glass's valence edge passes over one filled level for every 20 anions, which in oxides usually puts it 0.2 to 0.7 eV under the highest, and with nitrogen can put it further. Its conduction edge passes over up to as many empty levels that are spread over fewer than ten atoms.", "run_times": ["r²SCAN and HSE06 on the channel's crystal in our DFT code (8 atoms): 26 s on 16 vCPUs (Intel Xeon).", "melt, quench and vibrations of the glass with PET-MAD, 6 runs (110 atoms): 2,510 to 2,590 s each on 4 vCPUs (AMD EPYC).", "r²SCAN relaxation of the glass in our DFT code, 6 runs (110 atoms): 174 to 908 s each on 16 vCPUs (AMD EPYC, Intel Xeon).", "levels of the glass in our DFT code, once with HSE06 and twice with dielectric-dependent PBE0, 6 runs (110 atoms): 329 to 1,428 s each on 16 vCPUs (AMD EPYC).", "melt and quench of the insulator on the channel with PET-MAD, 10 runs (225 atoms): 663 to 1,598 s each on 16 vCPUs (AMD EPYC, Intel Xeon).", "r²SCAN relaxation of the stack in our DFT code, 10 runs (225 atoms): 135 to 292 s each on 16 vCPUs (AMD EPYC, Intel Xeon)."]}